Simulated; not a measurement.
{"formula": "C10H16", "space_group": "P-42_1c", "property": "band gap", "method": {"name": "HSE06, without phonons or spin–orbit coupling, but for the values that name the coupling", "program": "dft", "known_error": "In our tests on crystals of molecules or rare-gas atoms, HSE06's gap was 2 to 4.6 eV narrower than our G₀W₀'s and 3.8 narrower than one measured band gap, though 0.3 above one edge of absorption."}, "values": {"band_gap_eV": 6.53, "gap_type": "direct", "valence_top_at": "Γ", "conduction_bottom_at": "Γ", "least_direct_gap_eV": 6.53, "band_gap_with_spin_orbit_eV": 6.53}, "structure": {"cell": {"a": 6.528, "c": 8.593}, "sites": [["C", "4c", 0, 0, 0.2059], ["C", "8e", 0.0326, 0.1891, 0.1032], ["C", "8e", 0.1557, 0.7782, 0.9992], ["H", "8e", 0.023, 0.133, 0.7183], ["H", "8e", 0.0554, 0.3246, 0.1767], ["H", "8e", 0.1334, 0.6422, 0.926], ["H", "8e", 0.2084, 0.2501, 0.4292]], "relaxed_in": "r²SCAN+rVV10", "starting_structure": "a measured one from the Crystallography Open Database"}, "ground_state": {"method": "r²SCAN+rVV10", "program": "dft", "energy_above_hull_meV_per_atom": 47, "band_gap_eV": 5.48, "magnetic_order": "none"}, "notes_on_the_results": {"notes": ["Spin–orbit coupling doesn't change the gap in r²SCAN on this structure, and so is taken not to change HSE06's."]}, "run_times": {"this_property": ["HSE06 single point with band energies (52 atoms, 3×3×3 k-mesh, bands at 5 k-points): 21 s on 16 vCPUs (AMD EPYC).", "r²SCAN single point (52 atoms, 36 k-points): 14 s on 4 vCPUs (AMD EPYC).", "r²SCAN single point (52 atoms, 96 k-points): 10 s on 16 vCPUs (AMD EPYC).", "r²SCAN single point with band energies (52 atoms, 36 k-points, bands at 42 k-points): 14 s on 16 vCPUs (AMD EPYC).", "r²SCAN single point with band energies (52 atoms, 36 k-points, bands at 3 k-points): 12 s on 4 vCPUs (AMD EPYC).", "r²SCAN+SOC single point with band energies (52 atoms, 36 k-points, with a search for the band edges over many further k-points): 48 s on 16 vCPUs (AMD EPYC).", "Together these used 27 vCPU-minutes.", "Of these, the runs added for a study of the band edges with spin–orbit coupling (methods run: r²SCAN, r²SCAN+SOC) used 21 vCPU-minutes.", "A calculation may also rest on runs that weren't added for it."]}}